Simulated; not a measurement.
{"formula": "CdF2", "space_group": "Fm-3m", "property": "the elastic constants, and the bulk, shear and Young's moduli", "method": {"name": "small strains, starting from the crystal as relaxed in vdW-DF2", "program": "VASP 6.6.1", "run_in": "vdW-DF2", "as_run": ["VASP strained the relaxed crystal, in vdW-DF2."], "in_general": "The cell is strained slightly along each independent direction, its atoms are relaxed, and the elastic constants are read from the stresses, in the ground state's own method and magnetic order. The moduli are Hill's means for a dense polycrystal at 0 K. They say how a perfect crystal gives at first, and nothing of when it yields or breaks. Our DFT code, VASP or ABINIT gives the forces and stresses, and our own scripts fit the constants to them. Outside our DFT code they also relax the atoms, and they correct VASP's stress for its cutoff."}, "notes": ["VASP strained the relaxed crystal, in vdW-DF2."], "structure": {"cell": {"a": 5.547}, "sites": [["Cd", "4a", 0, 0, 0], ["F", "8c", 0.25, 0.25, 0.25]], "relaxed_in": "vdW-DF2", "starting_structure": "a measured one from the Crystallography Open Database"}, "values": {"bulk_modulus_in_GPa": 92, "shear_modulus_in_GPa": 26, "Young's_modulus_in_GPa": 72}, "notes_on_the_results": {"notes": ["Elastic constants in GPa (atoms relaxed under strains of about 1%): C₁₁ = 157, C₁₂ = 58.8, C₄₄ = 17.0.", "A polycrystal, by Hill's mean: bulk modulus 91.7 GPa, shear modulus 26.4 GPa, Young's modulus 72.4 GPa, Poisson's ratio 0.37."]}, "run_times": {"this_calculation": ["The learned potential PET-OMat, finite-difference Hessian to precondition DFT's relaxation, 2 runs (3 atoms): 10 to 11 s each on 4 vCPUs (AMD EPYC).", "VASP, vdW-DF2 relaxation in a fixed cell for the elastic constants, 2 runs (3 atoms, 432 k-points, 2 steps): 41 s each on 16 vCPUs (AMD EPYC).", "Together these used 23 vCPU-minutes."]}}